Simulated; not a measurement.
{"title": "On bare rutile SnO₂(110), one Sn atom takes 1 OCH₃", "sort": "removal by an acid", "process": "A model of a step in thermal atomic layer etching. Materials and reagents are varied systematically, so this pair needn't be a known or workable etch.", "surface": "bare rutile SnO₂(110). The reacting atom is one of the top Sn atoms, chosen for its low coordination. It starts with 5 O as neighbours.", "notation": "Each energy is that of its equation's right side less the left, so it's negative where energy is released. What isn't in square brackets is a gas.", "series": [{"series": "On oxides, a metal atom takes 1 OCH₃", "what_changes": "the surface", "here": "bare rutile SnO₂(110)"}, {"series": "On the (110) face of a rutile dioxide, a metal atom takes 1 OCH₃", "what_changes": "the compound", "here": "SnO₂"}, {"series": "On bare rutile SnO₂(110), one Sn atom takes 1 of an anionic ligand", "what_changes": "the ligand", "here": "OCH₃"}, {"series": "On bare rutile SnO₂(110), one Sn atom takes one OCH₃ after another", "what_changes": "their number", "here": 1}], "method": {"slab": "The slab was cut from the bulk crystal, with 4 trilayers, of which the lowest 2 are held. Its back is bare and relaxed. For this record DFT relaxed all but the 72 held atoms of the slab's 144 (Sn₄₈O₉₆), in a periodic cell of 11.71 by 11.71 Å at 70° (1.29 nm²) that is 32.5 Å high.", "dft": "Plane-wave PAW DFT in our DFT code, with a cutoff of 570 eV (around which the plane waves fade out), the Γ point alone, Gaussian smearing of 0.02 eV and a dipole correction. Each gas is one molecule in a box, at the same cutoff. Structures were converged on r²SCAN+rVV10's own forces, to 0.03 eV/Å unless a doubt says otherwise, by our optimiser, in which a learned potential only chooses the next point. Each energy is then a single point with a search for lower electronic states, magnetic ones included. The values in HSE06-D3(BJ), rev-vdW-DF2, RPBE and ωB97M-V are such single points on r²SCAN+rVV10's structures, and not those methods' own minima or saddles. RPBE has no dispersion term, so can put a state that dispersion binds, as it does a large adsorbed molecule, far too high.", "search": "Each changed surface was searched with the potential PET-MAD-S 1.6, learned from r²SCAN without spin, with D3(BJ) added, in 432 relaxations from random starts, short hot dynamics, ligands placed anew, hops of anions and hops of protons. Only forms in which every ligand is whole and bonded to the reacting atom, and no other metal atom has moved by over 1.6 Å, were counted. Those counts include a deeper search, from new starts and with more moves of anions, for the surface with 1 OCH₃ on its Sn atom and 1 H on its O atoms. Molecules' shapes and spins were searched with the learned potential OrbMol-v2. DFT relaxed the lowest one or few of each, and its own lowest is given. A lower form may exist."}, "known_errors": ["This sort missed our check against whether acetylacetone etches oxide powders continuously, a little or not at all, which tests only an order. Over 9 cases, the energy of an atom's whole removal from one flat face in r²SCAN+rVV10 put 7 of 20 like pairs (35%) in the measured order, where the mark was 75% and chance gives 50%. So these energies alone don't tell which oxides an acid etches. No other acid was tested. Split afterwards, 4 of 6 pairs of one valence were right, but only 3 of the other 14. The likely reason is that these energies lack the entropy of the gas that is used up, and so favour a metal that takes more ligands.", "A search with twice the effort and another seed led DFT to a form of one of the changed surfaces over 0.1 eV lower in 11 of 46 repeated cases (by up to 1.33 eV). Those repeats were made without any deeper search. On halides, slabs with 1.5 to 2.1 times the atoms changed 12 cases' energies by 0.076 eV on average (2.1% of their mean size), and by at most 0.22. VASP, on the same structures and where it found the same total moments, changed 26 cases' energies by 0.035 eV on average (1.3% of their mean size), and by at most 0.18. A finer k-mesh changed 24 cases' energies by 0.007 eV on average (0.2% of their mean size), and by at most 0.08.", "With two or more ligands on the atom, one search alone can miss a far lower form. ", "Molecules and crystals passed our check of the changes between like cases, against measured or tabulated enthalpies, which include the vibrations that these energies lack. r²SCAN+rVV10's mean errors, with their shares of the enthalpies' mean size, were 0.17 eV (5%) for 19 sublimations of halides, 0.10 eV (9%) for 13 gaseous dimers and adducts, 0.31 eV (33%) for 9 gas reactions that each exchange two to four F for Cl (half of it from InF₃ alone) and 0.33 eV (35%) for 4 reactions that form gaseous acetylacetonates. In the first two groups its values mostly lie above the enthalpies. On r²SCAN+rVV10's structures the four shares were 4, 8, 50 and 52% in HSE06-D3(BJ); 11, 10, 39 and 46% in rev-vdW-DF2; 43, 42, 41 and 53% in RPBE; 4, 5, 35 and 24% in ωB97M-V.", "Energies are electronic ones, extrapolated to no smearing, with no zero-point, thermal or entropy terms and no spin–orbit coupling. They hold for this slab and coverage, and the slab's size wasn't varied for this case.", "These are differences between minima. No barrier was calculated, nor any decomposition of the ligands, and each gas is the one written molecule, though some would condense or form larger ones."], "doubts": ["Binding on this face changes with the number of layers. On the bare slab, split water is bound about 0.1 eV (6%) more weakly than with five or six."], "values": [{"quantity": "energy to take up the last ligand from its acid", "definition": "[the starting surface] + CH₃OH → [the surface with 1 OCH₃ on its Sn atom and 1 H on its O atoms]", "eV": {"r²SCAN+rVV10": -2.07, "HSE06-D3(BJ)": -2.0, "rev-vdW-DF2": -1.76, "RPBE": -0.99, "ωB97M-V": -2.11}, "agreement": "The 4 methods with dispersion agree on the sign, and span 0.35 eV, or 17% of r²SCAN+rVV10's value. RPBE, without dispersion, has the same sign as r²SCAN+rVV10."}], "states": {"about": "All of these are r²SCAN+rVV10's, unless a key names another method. An atom's number is its place in the cell, and a bonded neighbour is any atom within about 1.3 times the sum of the covalent radii. A slab's gap and edges are those of the whole thin slab at its k-points, surface states and underside included, so they aren't the material's own. The dipole is the whole cell's, and is positive where its positive end is on top. Numbers differ from state to state. Positions are those of the reacting atom, its ligands and their bonded neighbours, or of the atoms around a vacancy, with the vacuum along +z.", "each": [{"state": "the starting surface", "formula": "Sn₄₈O₉₆", "bonded_neighbours_Å": {"Sn116": "O104 1.98, O127 2.05, O128 2.05, O134 2.05, O133 2.05"}, "bonds_that_tie_it_to_the_surface_Å": {"Sn116": [1.98, 2.05, 2.05, 2.05, 2.05]}, "bader_charges_e": {"Sn116": 2.53}, "gap_eV": {"r²SCAN+rVV10": 1.44, "HSE06-D3(BJ)": 2.43}, "band_edges_from_the_vacuum_eV": {"r²SCAN+rVV10": {"highest_filled": -7.84, "lowest_empty": -6.4}, "HSE06-D3(BJ)": {"highest_filled": -8.65, "lowest_empty": -6.22}}, "dipole_e_Å": -0.02, "positions_Å": "O104 12.41 4.58 15.33; Sn116 12.40 4.58 17.31; O127 10.38 4.69 17.60; O128 13.00 6.52 17.60; O133 11.81 2.64 17.60; O134 14.43 4.48 17.60"}, {"state": "the surface with 1 OCH₃ on its Sn atom and 1 H on its O atoms", "formula": "Sn₄₈CH₄O₉₇", "other_starts_relaxed_by_dft_lie_higher_by_eV": [0.0, 0.35], "bonded_neighbours_Å": {"Sn116": "O145 2.01, O134 2.08, O133 2.08, O104 2.09, O128 2.10, O127 2.11", "H150": "O143 1.00"}, "bonds_that_tie_it_to_the_surface_Å": {"Sn116": [2.08, 2.08, 2.09, 2.1, 2.11]}, "ligands'_bonds_to_metal_atoms_Å": ["OCH₃: O145–Sn116 2.01"], "rise_from_its_starting_place_Å": 0.19, "bader_charges_e": {"Sn116": 2.59, "O145": -1.19, "sum over the ligands": -0.63}, "gap_eV": {"r²SCAN+rVV10": 1.29, "HSE06-D3(BJ)": 2.32}, "band_edges_from_the_vacuum_eV": {"r²SCAN+rVV10": {"highest_filled": -7.36, "lowest_empty": -6.07}, "HSE06-D3(BJ)": {"highest_filled": -8.21, "lowest_empty": -5.88}}, "dipole_e_Å": 0.2, "positions_Å": "O104 12.41 4.57 15.41; Sn116 12.39 4.62 17.50; O127 10.28 4.70 17.36; O128 13.02 6.61 17.38; O133 11.76 2.63 17.58; O134 14.46 4.52 17.56; O143 10.58 7.19 18.88; O145 12.14 5.07 19.44; C146 11.68 4.08 20.35; H147 11.69 4.51 21.35; H148 10.64 3.78 20.13; H149 12.32 3.19 20.34; H150 11.12 6.46 19.30"}, {"state": "CH₃OH", "formula": "CH₄O", "bonded_neighbours_Å": {"H1": "O2 0.96"}, "bader_charges_e": {"H1": 0.56, "O2": -1.11}}]}, "run_times": ["r²SCAN+rVV10 relaxation in our DFT code, with the learned potential PET-MAD choosing the steps, 4 runs (144 to 150 atoms): 77 to 145 s each on 16 vCPUs (AMD EPYC, Intel Xeon).", "r²SCAN+rVV10 single point in our DFT code, with a search for lower electronic states, 4 runs (144 to 150 atoms): 75 to 321 s each on 16 vCPUs (AMD EPYC, Intel Xeon).", "search for low forms with the learned potential PET-MAD and D3(BJ), 4 runs (147 to 150 atoms): 1,113 to 3,445 s each on 16 vCPUs (AMD EPYC, Intel Xeon).", "search for low forms with the learned potential PET-MAD and D3(BJ) (144 atoms): 1,638 s on 32 vCPUs (Intel Xeon).", "rev-vdW-DF2 single point in our DFT code, with a search for lower electronic states, 2 runs (144 to 150 atoms): 55 to 198 s each on 16 vCPUs (AMD EPYC, Intel Xeon).", "RPBE single point in our DFT code, with a search for lower electronic states, 2 runs (144 to 150 atoms): 53 to 99 s each on 16 vCPUs (AMD EPYC).", "HSE06-D3(BJ) single point in our DFT code, with a search for lower electronic states (144 atoms): 14 s on one H200.", "ωB97M-V single point in our DFT code, with a search for lower electronic states (144 atoms): 31 s on one H200.", "HSE06-D3(BJ) single point in our DFT code, with a search for lower electronic states (150 atoms): 447 s on 16 vCPUs (AMD EPYC).", "ωB97M-V single point in our DFT code, with a search for lower electronic states (150 atoms): 1,486 s on 16 vCPUs (AMD EPYC).", "search for a molecule's low forms with the learned potential OrbMol-v2 (6 atoms): 9 s on 8 vCPUs (Intel Xeon).", "r²SCAN+rVV10 relaxation of a molecule in our DFT code, with the learned potential OrbMol-v2 choosing the steps (6 atoms): 14 s on 16 vCPUs (AMD EPYC).", "r²SCAN+rVV10 single point of a molecule in our DFT code, with a search for lower electronic states (6 atoms): 38 s on 8 vCPUs (AMD EPYC).", "rev-vdW-DF2 single point of a molecule in our DFT code, with a search for lower electronic states (6 atoms): 20 s on 8 vCPUs (AMD EPYC).", "RPBE single point of a molecule in our DFT code, with a search for lower electronic states (6 atoms): 15 s on 8 vCPUs (AMD EPYC).", "HSE06-D3(BJ) single point of a molecule in our DFT code, with a search for lower electronic states (6 atoms): 24 s on 8 vCPUs (AMD EPYC).", "ωB97M-V single point of a molecule in our DFT code, with a search for lower electronic states (6 atoms): 80 s on 8 vCPUs (AMD EPYC)."]}